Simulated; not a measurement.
{"formula": "Sc3RhSi3", "space_group": "Pnma", "property": "pair of antisites", "of": {"defect": "Rh and Si on each other's sites", "charge": 0}, "method": {"name": "r²SCAN supercell, relaxed in a fixed cell", "program": "dft", "known_error": "It wasn't checked against measurement; in our tests larger cells changed it by up to 0.52 eV, and may change it by more where the two atoms aren't neighbours or leave their sites."}, "notes": ["Two nearby atoms of unlike elements, from among Rh, Sc and Si, were exchanged in a ferromagnetic supercell of 84 atoms that repeats every 10.2 Å, and all atoms were relaxed in the fixed cell.", "An element's sites are numbered in the order in which the structure lists them."], "caution": "Some of these results are doubtful; see the notes after them.", "values": {"energy_to_exchange_two_nearby_atoms_eV": 1.61}, "structure": {"cell": {"a": 11.679, "b": 4.016, "c": 10.194}, "sites": [["Sc", "4c", 0.0206, 0.25, 0.1227], ["Sc", "4c", 0.1017, 0.25, 0.42], ["Sc", "4c", 0.2996, 0.25, 0.1581], ["Rh", "4c", 0.1784, 0.25, 0.8887], ["Si", "4c", 0.0446, 0.25, 0.6946], ["Si", "4c", 0.3228, 0.25, 0.5138], ["Si", "4c", 0.3419, 0.25, 0.7494]], "relaxed_in": "r²SCAN", "starting_structure": "a calculated one from the Materials Project"}, "ground_state": {"method": "r²SCAN", "program": "dft", "energy_above_hull_meV_per_atom": 0, "magnetic_order": "ferromagnetic", "kind_of_order_is_decided_in_this_method": false}, "notes_on_the_results": {"notes": ["The cheapest pair is Rh–Si3 (2.38 Å), whose exchange takes 1.61 eV.", "The mean distance to the atoms that were nearest to each site goes from 2.41 to 2.49 Å with Si on Rh's site (3 Si and 1 Rh, which end at 2.38 to 2.71 Å) and from 2.41 to 2.43 Å with Rh on Si3's site (3 Si).", "It changes the crystal's net moment by −1.99 μB. The supercell loses most of its net moment, so a lone defect's effect on the moment may be very different.", "A learned potential (PET-OMat) gave DFT its first guesses, and found no other low minimum by pushing the atoms around this pair, leaving aside any in which it goes back. Also relaxed: Rh–Si1 (2.52 Å), 0.46 eV higher; Rh–Si2 (2.38 Å), 0.81 eV higher. That comparison is only on the relaxation's coarser k-points. Further pairs were relaxed only with that potential, which puts Sc2–Si2 (2.75 Å), Rh–Sc1 (3.07 Å), Rh–Sc2 (3.28 Å) and 12 more higher, though it can misrank them.", "The remaining notes are on the crystal's structure and ground state.", "Learned potentials relaxed some other structures of this formula and put them higher, and DFT didn't calculate them, so one may still be lower.", "The magnetic order is undecided, since the lowest states are too close to rank with confidence. DFT often gives a metal weak moments that the real one lacks, so this one's may not be real."]}, "run_times": {"this_property": ["The learned potential PET-OMat, relaxations of a supercell with an antisite pair (84 atoms, 18 defect positions): 47 s on 16 vCPUs (AMD EPYC).", "r²SCAN relaxation in a fixed cell, 4 runs (84 atoms, 3×3×3 k-mesh, spin-polarised): from 6.4 min (4 steps) to 16 min (5 steps) on 16 vCPUs (AMD EPYC), summing to 44 min.", "r²SCAN single point, 13 runs (84 atoms, spin-polarised): from 7.3 min (3×3×3 k-mesh) to 18 min (120 k-points) on 16 vCPUs (AMD EPYC), summing to 2.2 h.", "r²SCAN single point (28 atoms, 360 k-points, spin-polarised): 69 s on 16 vCPUs (AMD EPYC).", "r²SCAN single point (28 atoms, 81 k-points, spin-polarised): 98 s on 4 vCPUs (Intel Xeon 6975P-C).", "Together these used 47 vCPU-hours.", "Its runs, timed or not, include those on the perfect crystal."]}}